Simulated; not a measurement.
{"formula": "Hf6IrSn", "space_group": "R-3", "property": "electric field gradients and quadrupole couplings", "method": {"name": "r²SCAN", "program": "dft", "known_error": "These runs use's own PAW data, which differ from the ground state's."}, "notes": ["The gradients are for atoms at rest. Vzz is the tensor's principal value of largest size. A coupling is the size of eQVzz/h, for the isotope's tabulated quadrupole moment Q (Stone, IAEA, INDC(NDS)-0833, 2021).", "Spin–orbit coupling is left out, which can move the gradients at and beside Hf, Ir and Sn. In our tests it moved some heavy elements' by next to nothing, and Bi's in Bi₂Se₃ by over half."], "caution": "Some of these results are doubtful; see the notes after them.", "structure": {"cell": {"a": 8.042, "c": 8.944}, "sites": [["Hf", "18f", 0.0162, 0.2427, 0.222], ["Ir", "3a", 0, 0, 0], ["Sn", "3b", 0, 0, 0.5]], "relaxed_in": "r²SCAN", "starting_structure": "a calculated one from the Alexandria database"}, "values": {"sites": {"Hf": {"Vzz_1e21_V_per_m2": -16.3, "asymmetry": 0.65, "isotope": "177Hf", "quadrupole_coupling_size_MHz": 1327, "highest_NQR_line_MHz": 272}, "Ir": {"Vzz_1e21_V_per_m2": -11.7, "asymmetry": 0.0, "Vzz_axis": "along c", "isotope": "191Ir", "quadrupole_coupling_size_MHz": 231, "highest_NQR_line_MHz": 116}, "Sn": {"Vzz_1e21_V_per_m2": -1.87, "asymmetry": 0.0}}}, "ground_state": {"method": "r²SCAN", "program": "dft", "energy_above_hull_meV_per_atom": 93, "magnetic_order": "none"}, "notes_on_the_results": {"notes": ["By Löwdin's projections in the DFT code, Ir's d orbitals hold 7.88 electrons, and dxy + dx²−y² − (dxz + dyz)/2 − dz² is +0.05, with z along the axis of Vzz. These counts move charge from anions to cations, so they compare only between sites with like neighbours, and to about 0.03 electron. A positive imbalance makes Vzz more positive, but uneven p orbitals, which aren't counted, often outweigh it.", "The gradient at Ir is less sure than the known error says.", "At Hf and Sn, a coarser mesh of k-points may change the gradient by up to a quarter, or by 0.04 × 10²¹ V/m² where it is small."]}, "run_times": {"this_property": ["r²SCAN single point with electric field gradients (8 atoms, 2,200 k-points): 57 s on 16 vCPUs (Intel Xeon).", "r²SCAN single point with electric field gradients on a coarser k-mesh as a check (8 atoms, 1,088 k-points): 50 s on 4 vCPUs (Intel Xeon).", "r²SCAN single point (8 atoms, 540 k-points): 64 s on 4 vCPUs (Intel Xeon).", "Together these used 23 vCPU-minutes."]}}